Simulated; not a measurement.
{"formula": "Fr2CuBrCl6", "space_group": "I4/mmm", "property": "refractive index and optical absorption", "method": {"name": "r²SCAN+rVV10 by independent particles, moved to HSE06's gap, without excitons, local fields, phonons or spin–orbit coupling", "program": "dft", "known_error": "In our tests on 54 crystals with direct gaps over 1.2 eV, it missed the refractive index measured below the gap by 3% on average, while Abbe numbers were about a quarter too high, and absorption near the edge was often only half the measured."}, "notes": ["Local fields, which are strong in a molecule or a molecular ion, would lower the index most along its bonds, and can halve the birefringence.", "The onsets share the error of HSE06's gap. In our tests on 80 compounds of Cu or Ag, HSE06 missed the measured gap by 0.35 eV on average, and was usually too narrow.", "Coordinates of k are in the reciprocal axes of the conventional cell.", "The remaining notes are on the crystal's structure and ground state.", "Nearly all the compounds of Fr from which the hull is built are copies of like elements' compounds, so a missing competing phase is likelier than usual.", "r²SCAN+rVV10 puts Cu's and Ag's filled d levels too high, so such a compound's gap is typically 1 to 2 eV too narrow, and can close."], "caution": "Some of these results are doubtful; see the notes after them.", "structure": {"cell": {"a": 7.545, "c": 10.549}, "sites": [["Fr", "4d", 0, 0.5, 0.25], ["Cu", "2a", 0, 0, 0], ["Br", "2b", 0, 0, 0.5], ["Cl", "4e", 0, 0, 0.2736], ["Cl", "8h", 0.205, 0.205, 0]], "relaxed_in": "r²SCAN+rVV10", "starting_structure": "a guess, made by putting other elements into another crystal's structure, with its cell estimated from like compounds, by learned potentials and a fit to DFT's volumes"}, "values": {"refractive_index_at_long_wavelengths": 2.49, "electronic_permittivity": 6.23, "refractive_index_at_589_nm": 1.38, "refractive_index_at_589_nm_by_polarisation": {"across c": 0.88, "along c": 2.39}, "birefringence_at_long_wavelengths": 0.426, "birefringence_at_589_nm": 1.508, "abbe_number": null, "onset_of_direct_absorption_at_1_per_μm_eV": 1.43, "onset_above_band_gap_eV": 0.01, "onset_of_direct_absorption_at_10_per_μm_eV": 1.49, "direct_absorption_at_589_nm_per_μm": 34, "efficiency_of_an_ideal_solar_cell_0.5_μm_thick_by_direct_absorption_percent": 32.4}, "ground_state": {"method": "r²SCAN+rVV10", "program": "dft", "energy_above_hull_meV_per_atom": 0, "magnetic_order": "none"}, "notes_on_the_results": {"notes": ["Every transition is moved up by 0.66 eV, which makes the least direct gap 1.43 eV, as in HSE06. That is also its band gap, to within 0.02 eV.", "The transition across r²SCAN+rVV10's least direct gap, at the zone-boundary point k = (0.5, 0.5, 0.5), is allowed: its Kane energy 2|p|²/m is 1.67 eV, as a mean over polarisations (2.5 across c and 0.00 along c). That is summed over the 2 transitions within about 0.03 eV of the lowest.", "Some polarisation reaches 1 per μm at 1.43 eV, and at 2.79 eV all of them do, a spread of 1.36 eV. By axis, it is first reached at 1.43 eV across c and 2.79 eV along c.", "Up to 8 eV, the mean ε₂, smoothed by 0.1 eV, has peaks of 13 at 1.8 eV, 8.0 at 4.1 eV and 0.88 at 6.0 eV.", "Light of 589 nm lies above the direct gap, so the index there is the real part of a complex one, which we haven't tested and which can change fast with the wavelength. The mean index doesn't rise from 656 nm to 486, where it is 2.40 and 1.42, so it has no Abbe number.", "The mean indices, the absorption, its onsets and the efficiency are from n and k averaged over the three principal polarisations, whose permittivities are the eigenvalues of the complex tensor. The electronic permittivity is the mean of those eigenvalues in the static limit, and so needn't be the mean index squared. At 589 nm the three polarisations have indices of 0.88, 0.88 and 2.39, and coefficients 4πk/λ of 51, 51 and 0.10 per μm. Where the polarisations differ much, a real film or powder can be far from their mean, depending on its grains' size and orientation. For the first and second polarisations, ε₁ is negative, and a flat face would reflect 62% of the light, so the coefficient says how fast light dies away inside the crystal, and not how much of a beam is absorbed. Strong transitions at lower photon energies push at least one polarisation's ε₁ near or below zero there. Local fields and those transitions' lifetimes would move and weaken that resonance, so the values at this wavelength are only rough.", "Sunlight (AM1.5G) offers 31.9 mA/cm² above the band gap of 1.42 eV, of which a film 500 nm thick on a mirror, with no reflection at its front, absorbs 31.2. With only the radiative loss of a perfect absorber with that gap, a film's efficiency would be 32.4%.", "At photon energies where a polarisation has a negative ε₁ and an ε₂ under 0.05, it reflects light and hardly absorbs it, so its k counts as zero in the absorption, the onsets and the efficiency.", "Spin–orbit coupling, which is left out, narrows the least direct gap by 0.09 eV, and may move the onsets by as much."]}, "run_times": {"this_property": ["HSE06 single point with band energies (10 atoms, 75 k-points, bands at 8 k-points): 44 s on 32 vCPUs (Intel Xeon).", "r²SCAN+rVV10 single point with independent-particle optics, 2 runs (10 atoms, 5×5×5 k-mesh): 67 s (1 k-point for the optics, 17 empty bands) and 8.2 min (53 empty bands, k·p interpolation between the k-points) on 4 vCPUs (Intel Xeon).", "Together these used 61 vCPU-minutes."]}}